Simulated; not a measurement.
{"series": "Crystals of Al2 with 4 ligands bound by 1 Cl, 2 ligands bound by 1 O to 2 metal atoms", "what_changes": "the ligands, or the crystal's form", "about": "These values are gathered from the members' own records, and the series may have further members that aren't given here. A pair of members is compared in the methods that have both. The methods disagree on it if two put it in opposite orders, each by more than any stated margin, and it's otherwise too close to tell if one is within that margin. Signs are counted likewise. A percentage is null where the mean size is within the margin. Agreement between methods doesn't show that they're right.", "quantities": [{"quantity": "the static energy of sublimation, in kJ/mol", "methods_and_checks": ["Plane-wave PAW DFT in VASP 6.6.1, at 520 eV, without spin–orbit coupling. rev-vdW-DF2 relaxed the crystal, with its cell and in its starting symmetry unless a mode at Γ proved clearly unstable, and the free molecule. r²SCAN-D4, r²SCAN+rVV10 and, in all but the dearest crystals, PBE0-D4 are single points on those structures. The compound is taken to stay this crystal and to evaporate whole: melting, other crystal forms, the loss of a ligand and decomposition weren't calculated, so a value doesn't show that it can be sublimed. In a check against measurements, rev-vdW-DF2 met our marks for enthalpies and temperatures, but missed our mark for changes between like compounds. They're mostly halides, carbonyls, cyclopentadienyls and β-diketonates, with no amide or alkoxide. Some vibrations, single points and gases' shapes were redone after its first scores. On 69 measured crystals the enthalpy's mean error was 13% in rev-vdW-DF2, 13% in r²SCAN-D4, 19% in r²SCAN+rVV10 and 11% in PBE0-D4, with biases of +8%, +3%, +17% and +3%. Part of that is the measurements', as two of one compound differ by 13% on average, in the 39 that have several. In rev-vdW-DF2 the change between 92 like pairs was off by 14 kJ/mol (81% of its mean size), with the right sign in 40 of the 53 changes of 10 kJ/mol or more. On 29, the kelvins at which a measured pressure is reached were off by 8%, 12%, 8% and 12%, in that order of methods, and the pressures by a mean 1.0, 1.6, 1.0 and 1.7 powers of ten. For the 16 metal-organics, hypothetical packings included, log10 of the calculated pressure over the measured one averaged +1.2, +1.9, +0.1 and +2.4, and 9 M(acac)3's entropies of sublimation were 12 to 20% too high, which r²SCAN+rVV10's high enthalpies offset. Hypothetical packings were off by 24% in 25 enthalpies and 15% in 6 temperatures, in rev-vdW-DF2. The worst temperature, ZrBr4's, was off by -44%."], "members": [{"member": "Al2(OSiMe3)2Cl4 (OSiMe3 is C[Si](C)(C)[O-]) in P2_1/c, COD 2011646", "rev-vdW-DF2": 113.4, "r²SCAN-D4": 98.0, "r²SCAN+rVV10": 108.6, "PBE0-D4": 106.3}, {"member": "Al2(C6H11O)2Cl4 (C6H11O is [O-]C1CCCCC1) in P-1, COD 4302986", "rev-vdW-DF2": 145.6, "r²SCAN-D4": 125.3, "r²SCAN+rVV10": 144.7, "PBE0-D4": 126.4}], "agreement": {"margin": 2.0, "all methods": {"on_each_member's_sign": {"agree": 2, "disagree": 0}, "on_each_pair's_order": {"agree": 1, "disagree": 0}}, "r²SCAN-D4 against rev-vdW-DF2": {"on_each_member's_sign": {"agree": 2, "disagree": 0}, "on_each_pair's_order": {"agree": 1, "disagree": 0}, "mean_difference": -17.9, "mean_absolute_difference_as_percent_of_the_mean_size": 13.8, "mean_absolute_difference_in_changes_between_members_as_percent_of_their_mean_size": 15.2}, "r²SCAN+rVV10 against rev-vdW-DF2": {"on_each_member's_sign": {"agree": 2, "disagree": 0}, "on_each_pair's_order": {"agree": 1, "disagree": 0}, "mean_difference": -2.85, "mean_absolute_difference_as_percent_of_the_mean_size": 2.2, "mean_absolute_difference_in_changes_between_members_as_percent_of_their_mean_size": 12.1}, "PBE0-D4 against rev-vdW-DF2": {"on_each_member's_sign": {"agree": 2, "disagree": 0}, "on_each_pair's_order": {"agree": 1, "disagree": 0}, "mean_difference": -13.1, "mean_absolute_difference_as_percent_of_the_mean_size": 10.2, "mean_absolute_difference_in_changes_between_members_as_percent_of_their_mean_size": 37.6}}}, {"quantity": "the temperature at which the crystal's vapour pressure is 133 Pa, in K", "methods_and_checks": ["Plane-wave PAW DFT in VASP 6.6.1, at 520 eV, without spin–orbit coupling. rev-vdW-DF2 relaxed the crystal, with its cell and in its starting symmetry unless a mode at Γ proved clearly unstable, and the free molecule. r²SCAN-D4, r²SCAN+rVV10 and, in all but the dearest crystals, PBE0-D4 are single points on those structures. The compound is taken to stay this crystal and to evaporate whole: melting, other crystal forms, the loss of a ligand and decomposition weren't calculated, so a value doesn't show that it can be sublimed. Every method shares rev-vdW-DF2's harmonic vibrations. The crystal has no thermal expansion or disorder, which overstates the entropy of sublimation and the pressure. The gas is ideal, with one conformer and any mirror image. Above its melting point the real pressure is the liquid's, which is lower. In a check against measurements, rev-vdW-DF2 met our marks for enthalpies and temperatures, but missed our mark for changes between like compounds. They're mostly halides, carbonyls, cyclopentadienyls and β-diketonates, with no amide or alkoxide. Some vibrations, single points and gases' shapes were redone after its first scores. On 69 measured crystals the enthalpy's mean error was 13% in rev-vdW-DF2, 13% in r²SCAN-D4, 19% in r²SCAN+rVV10 and 11% in PBE0-D4, with biases of +8%, +3%, +17% and +3%. Part of that is the measurements', as two of one compound differ by 13% on average, in the 39 that have several. In rev-vdW-DF2 the change between 92 like pairs was off by 14 kJ/mol (81% of its mean size), with the right sign in 40 of the 53 changes of 10 kJ/mol or more. On 29, the kelvins at which a measured pressure is reached were off by 8%, 12%, 8% and 12%, in that order of methods, and the pressures by a mean 1.0, 1.6, 1.0 and 1.7 powers of ten. For the 16 metal-organics, hypothetical packings included, log10 of the calculated pressure over the measured one averaged +1.2, +1.9, +0.1 and +2.4, and 9 M(acac)3's entropies of sublimation were 12 to 20% too high, which r²SCAN+rVV10's high enthalpies offset. Hypothetical packings were off by 24% in 25 enthalpies and 15% in 6 temperatures, in rev-vdW-DF2. The worst temperature, ZrBr4's, was off by -44%."], "members": [{"member": "Al2(OSiMe3)2Cl4 (OSiMe3 is C[Si](C)(C)[O-]) in P2_1/c, COD 2011646", "rev-vdW-DF2": 376.0, "r²SCAN-D4": 323.0, "r²SCAN+rVV10": 360.0, "PBE0-D4": 352.0}, {"member": "Al2(C6H11O)2Cl4 (C6H11O is [O-]C1CCCCC1) in P-1, COD 4302986", "rev-vdW-DF2": 471.0, "r²SCAN-D4": 403.0, "r²SCAN+rVV10": 468.0, "PBE0-D4": 406.0}], "agreement": {"margin": 5.0, "all methods": {"on_each_member's_sign": {"agree": 2, "disagree": 0}, "on_each_pair's_order": {"agree": 1, "disagree": 0}}, "r²SCAN-D4 against rev-vdW-DF2": {"on_each_member's_sign": {"agree": 2, "disagree": 0}, "on_each_pair's_order": {"agree": 1, "disagree": 0}, "mean_difference": -60.5, "mean_absolute_difference_as_percent_of_the_mean_size": 14.3, "mean_absolute_difference_in_changes_between_members_as_percent_of_their_mean_size": 15.8}, "r²SCAN+rVV10 against rev-vdW-DF2": {"on_each_member's_sign": {"agree": 2, "disagree": 0}, "on_each_pair's_order": {"agree": 1, "disagree": 0}, "mean_difference": -9.5, "mean_absolute_difference_as_percent_of_the_mean_size": 2.2, "mean_absolute_difference_in_changes_between_members_as_percent_of_their_mean_size": 13.7}, "PBE0-D4 against rev-vdW-DF2": {"on_each_member's_sign": {"agree": 2, "disagree": 0}, "on_each_pair's_order": {"agree": 1, "disagree": 0}, "mean_difference": -44.5, "mean_absolute_difference_as_percent_of_the_mean_size": 10.5, "mean_absolute_difference_in_changes_between_members_as_percent_of_their_mean_size": 43.2}}}]}